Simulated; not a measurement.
{"formula": "Ca6Fe7V3O24", "space_group": "I-43d", "property": "magnetocrystalline anisotropy and orbital moments", "method": {"name": "r²SCAN with spin–orbit coupling, by second variation with a local stand-in for r²SCAN's exchange–correlation kernel in the spins' response", "program": "dft", "known_error": "We haven't tested its orbital moments against measurements."}, "notes": ["The crystal and its order are cubic, so to second order in the coupling no direction is favoured. The fourth-order constant that is left isn't calculated.", "Orbital moments are means over a site's atoms, within atomic spheres, in second variation, and positive where parallel to the atom's spin.", "The finest k-mesh has 27 points, with 500 empty bands and a smearing of 0.05 eV.", "The remaining notes are on the crystal's structure and ground state.", "In our tests on oxides, the gap in r²SCAN with a U missed measured ones by 0.5 eV on average, and was about as often too wide as too narrow.", "r²SCAN+U can choose the wrong magnetic order, or give one to a crystal that really has none."], "values": {"anisotropy_constant_MJ_per_m3": null, "spin_magnetisation_T": 0.12, "orbital_moments_μB": {"spins along a": {"Fe1": 0.012, "Fe2": 0.014}}}, "measured": ["Measured on Ca3Fe2(Fe1.5V1.5)O12 (alloy, garnet, Ia-3d): saturation moment per atom 0.115 μB (ceramic, extrapolated to 0 K)."], "structure": {"cell": {"a": 12.463}, "sites": [["Ca", "24d", 0.1248, 0, 0.25], ["Fe", "12a", 0.375, 0, 0.25], ["Fe", "16c", 0.2368, 0.2368, 0.2368], ["V", "12b", 0.875, 0, 0.25], ["O", "48e", 0.0268, 0.0602, 0.6543], ["O", "48e", 0.04, 0.4579, 0.1497]], "relaxed_in": "r²SCAN+U (U = 2.5 eV on Fe and 1 eV on V)", "starting_structure": "a calculated one from the Materials Project"}, "ground_state": {"method": "r²SCAN+U", "program": "dft", "energy_above_hull_meV_per_atom": 0, "magnetic_order": "ferrimagnetic"}, "notes_on_the_results": {"notes": ["In the calculated order, spins are opposed in all of the Fe1–Fe2 pairs at 3.42 Å. An element's sites are numbered as they come in the structure. The real crystal's pattern can be another.", "Spin–orbit coupling is added to the collinear state by second variation. In r²SCAN the spin moments within atomic spheres are Fe1 −3.54, Fe2 3.73, V 0.06, O2 0.04 μB. This calculation leaves out the U, so its moments and gap differ from the ground state's. Without spin–orbit coupling, and on a rough k-mesh, the gap is about 2.0 eV."]}, "run_times": {"this_property": ["r²SCAN single point with force-theorem magnetic anisotropy (80 atoms, 3×3×3 k-mesh, spin-polarised): 8.4 min on 16 vCPUs (Intel Xeon)."]}}